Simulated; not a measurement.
{"what": "the Si 2p, Zr 3d and O 1s XPS lines at a defect", "defect": "a vacancy of O", "place": "0.9 Å into the amorphous Hf₀.₅Zr₀.₅O₂ from interface 3, the second interface of SiO₂ with Hf₀.₅Zr₀.₅O₂", "stack": "Hf₀.₅Zr₀.₅O₂/SiO₂ on Si(001)", "series": ["XPS lines: the O vacancy in a stack of Hf₀.₅Zr₀.₅O₂/SiO₂ on Si(001), by its depth at interface 3, the second interface of SiO₂ with Hf₀.₅Zr₀.₅O₂"], "model": "The clean cell has 289 atoms and is 10.9 × 10.9 Å in the plane. It repeats 16 Å of Si, 6 Å of amorphous SiO₂, 10 Å of amorphous Hf₀.₅Zr₀.₅O₂ and 6 Å of amorphous SiO₂, with no vacuum. The cell is a periodic stack of 16 Å of Si(001), at its own r²SCAN lattice in the plane, and 10 Å of amorphous Hf₀.₅Zr₀.₅O₂, of about 7.5 g/cm³, with 6 Å of amorphous SiO₂ between them on each side. The channel's two faces have 24 Si–O and 4 Si–H bonds, and 2 Si–Si between their own atoms. The film has just enough oxygen to close every shell. The learned potentials NEP89 and PET-MAD melted the film and cooled it over about 160 ps, with restraints that kept the faces' chosen bonds, the layers and a small dipole, and kept it from crystallising. It was chosen from several such quenches for a clean gap and a weak field in the channel, in r²SCAN, as HfO₂/SiO₂ on Si(001), whose elements were then changed. r²SCAN made and undid 12 defects in it, to let it settle, and relaxed its atoms and its period. A real interface has many local structures, and this is only one model.", "method": "XPS binding energies by ΔSCF in VASP 6.6.1, with plane waves to 420 eV and PAW potentials, in the screened hybrid HSE06, the meta-GGA r²SCAN and the GGA PBEsol, each self-consistent. A binding energy is the total energy with one core electron taken from one atom, less the ground state's, with the atoms held. The valence electrons relax about the hole. The hole is spherical and has no spin, and the other core electrons are frozen, so there are no multiplets, spin–orbit splittings, satellites or widths. The structures were relaxed beforehand in our DFT code's HSE06. The runs have the one k-point (¼, ¼, ¼). The electron leaves the cell, and the hole's periodic images are removed by this study's own solution of Komsa and Pasquarello's model, with the layers' calculated optical permittivities. That leaves a lone hole at its nearest interface, with the thick layer on each side going on for ever, and with any layer of under 8.5 Å between them as it is. No layer has free carriers. The defect has the lowest form that a search found near its site, from starts that were built by rule or proposed by learned potentials. It's named as it was built, and its bonds show what it became. Only a few of the added and near atoms have a hole. Most near ones were picked for a bond to an added atom or for the largest change of their potential in our DFT code, so they aren't typical. Each charge has the spin that a search for lower electronic states found in our DFT code, and keeps it with the hole. Of the charges that stayed at the defect, those given are up to three that HSE06 has lowest as the Fermi level crosses the gap of Si, with the one at its top, and the neutral one of a bare O vacancy. None under −4 was tried, and those over +4 only for some impurities and added protons. The defect's own images are removed by that model too, with static permittivities, and its cell is lined up with the clean stack at the far atoms. The PAW files are H, Hf_sv_GW, O, Si_GW and Zr_sv. VASP's warning from BRMIX comes once, as a charged cell's run starts from neutral atoms' densities, and is harmless there. Where mixing didn't settle, a run went on by direct minimisation, and any error from FEXCP is that first try's.", "known_errors": "Against measurements, this study's HSE06 values (r²SCAN's at metals) were off on average by 0.32 eV (28.4%) in 55 shifts of atoms at interfaces or defects (with the right sign in 50 of the 51 of 0.3 eV or more), 0.33 eV (12.1%) in 16 shifts between layers (with the right sign in 16 of the 16 of 0.3 eV or more) and 0.42 eV (42% of a typical shift of 1 eV) in 38 lines counted from another element's or from a metal's Fermi level. Our marks are 25% with nine right signs in ten for each of the first two groups, and 0.5 eV for the third. By those, the first misses. Without GeO₂'s values, whose miss led us to change Ge's PAW file, the first group was 0.29 eV (26.6%) off, and the first misses. 49 more measured values have no calculated one. A measured peak's assignment to a bonding is itself often inferred, and some were measured on another shell, as Ga's and Ge's 3d. Of the shifts in the first two groups, Si's 36 were 0.20 eV (10.8%) off; O's 12 were 0.50 eV (32.1%) off. As a test of the frozen core, HSE06's shifts between gas molecules were set against all-electron ΔSCF in PySCF: Si 2p was, on average over 5 shifts, 0.26 eV (12%) too large; Zr 3d was, in one shift, 0.09 eV (4%) too large; O 1s was, on average over 15 shifts, 0.02 eV (1%) off. In r²SCAN, a cell of twice the area moved six shifts in three clean stacks by up to 0.04 eV (4% of a shift of 1 eV), and a 4 × 4 mesh of k-points by up to 0.01. A shift between two layers includes this model's interface dipole. Its error can only be judged from the band offsets, which have the functional's own error too. In our DFT code's HSE06 its barrier for holes from Si into amorphous SiO₂, as a mean over its interfaces, is 0.60 eV (13%) under the median of 4 laboratories' measurements. Over this study's defects the size checks average 0.02, 0.03 and 0.07 eV at charges 0, ±1 and ±2 (about 9, 3 and 6% of the initial-state changes), though far-reaching forms have none. At ±3 and ±4, where few have one, the correction for the defect's images averages 0.4 eV (25%). No higher charge has one, so those are the least sure. ", "notes": ["With the defect in charge +2, Si181 lies 1.9 Å from its own site in the clean stack; O194 lies 1.5 Å from its own site in the clean stack; 5 bonds beyond the defect's own atoms have formed or broken, so the changes include a rearrangement of the stack.", "A hole and its periodic images can pull an empty level under the filled ones, and the lowest state then has electrons in that level, which sudden photoemission need not put there. Where that happened or was likely, or the run didn't settle, the value is instead that of the state which direct minimisation reaches from the ground state's orbitals, with no empty bands, of which VASP warns. That is so in HSE06, r²SCAN and PBEsol for Zr174 in the clean stack, Zr283 in the clean stack, Zr136 in the clean stack, O270 in the clean stack, Zr148 in the clean stack, Zr148 in charge +2 and Zr148 in charge 0, and in r²SCAN and PBEsol for O196 in the clean stack, O142 in the clean stack, O146 in the clean stack, O146 in charge +2, Si181 in charge 0 and O146 in charge 0.", "No value is given where the far atoms' levels don't move as a lone hole would move them, so that its images can't be removed. That is so in HSE06 for O146 in charge +2."], "conventions": "A shift is positive where the binding energy is higher, and counts from a layer's mean line in the clean stack: Si 2p from that of the Si, Zr 3d from that of the amorphous Hf₀.₅Zr₀.₅O₂ and O 1s from that of the amorphous SiO₂ between interfaces 1 and 2. A mean line is that of the layer's regular inner atoms, with their mean initial state and the mean screening of up to three of them. A shift's initial-state part is that of the core's Kohn–Sham level in the ground state, and its final-state part is the rest, which comes from how the hole is screened. Each binding energy is calculated as a difference from the same line in a gas, and put on an absolute scale by the measured Si 2p at 107.3 eV in SiH₄ (as given in Ozaki, arXiv:1607.05544, 2016) and O 1s at 539.9 eV in H₂O (as given in Huang, J. Chem. Theory Comput., 20, 7990, 2024). A shift uses no measured value. The valence edge of Si is its bulk's, at the layer's middle in the clean stack, in each functional's own bands, and a crystal's includes spin–orbit coupling. Its distance from this cell's last filled level is our DFT code's, with r²SCAN's for PBEsol. A measurement from the Fermi level is higher by that level's height over the edge. An IAO charge is an atom's charge in our DFT code's intrinsic atomic orbitals, in HSE06, without the hole. Atoms keep their numbers in the clean stack. A depth counts from the plane that divides two layers, which an interface's own atoms can lie on either side of. Interface 1 is the upper (001) face of Si under SiO₂. Interface 2 is the first interface of SiO₂ with Hf₀.₅Zr₀.₅O₂. Interface 3 is the second interface of SiO₂ with Hf₀.₅Zr₀.₅O₂. Interface 4 is the lower (001) face of Si under SiO₂. Added atoms follow the last. A change is an atom's binding energy with the defect, less its own in the clean stack. Places in Å count from the defect's centre, with z across the layers. In the model of the images the defect is three Gaussian charges of either sign, at that centre and 4 Å above and below it, which add up to its own and are fitted to the far atoms' levels. A size check is what a cell of twice the area, relaxed again, would add to a line's initial-state part, going by the potential at that atom in our DFT code's HSE06. The values don't include it.", "mean_lines_of_the_clean_stack": [{"line": "Si 2p", "layer": "Si", "inner_atoms": 64, "of_which_a_hole_counts_in_the_mean": 1, "shift_eV": "the zero", "Si 2p binding energy from the valence edge of Si, eV": {"HSE06": 99.13, "r²SCAN": 99.28, "PBEsol": 99.59}, "standard_deviation_of_their_initial_state_shifts_in_PBEsol_eV": 0.07, "slope_of_the_layer's_initial_state_shifts_along_z_in_PBEsol_eV_per_nm": 0.03, "part of the line that is screening by the other layers, in the continuum model, eV": 0.02}, {"line": "Si 2p", "layer": "amorphous SiO₂ between interfaces 1 and 2", "inner_atoms": 9, "of_which_a_hole_counts_in_the_mean": 3, "shift_eV": {"HSE06": 3.72, "r²SCAN": 3.81, "PBEsol": 3.43}, "Si 2p binding energy from the valence edge of Si, eV": {"HSE06": 102.85, "r²SCAN": 103.09, "PBEsol": 103.02}, "standard_deviation_of_their_initial_state_shifts_in_PBEsol_eV": 0.22, "slope_of_the_layer's_initial_state_shifts_along_z_in_PBEsol_eV_per_nm": -0.39, "part of the line that is screening by the other layers, in the continuum model, eV": -0.54}, {"line": "O 1s", "layer": "amorphous SiO₂ between interfaces 1 and 2", "inner_atoms": 14, "of_which_a_hole_counts_in_the_mean": 3, "shift_eV": "the zero", "O 1s binding energy from the valence edge of Si, eV": {"HSE06": 531.98, "r²SCAN": 532.29, "PBEsol": 532.45}, "standard_deviation_of_their_initial_state_shifts_in_PBEsol_eV": 0.16, "slope_of_the_layer's_initial_state_shifts_along_z_in_PBEsol_eV_per_nm": -0.39, "part of the line that is screening by the other layers, in the continuum model, eV": -0.53}, {"line": "Zr 3d", "layer": "amorphous Hf₀.₅Zr₀.₅O₂", "inner_atoms": 8, "of_which_a_hole_counts_in_the_mean": 3, "shift_eV": "the zero", "Zr 3d binding energy from the valence edge of Si, less that of gaseous ZrF₄ from the vacuum, eV": {"HSE06": -8.63, "r²SCAN": -8.32, "PBEsol": -8.22}, "standard_deviation_of_their_initial_state_shifts_in_PBEsol_eV": 0.2, "slope_of_the_layer's_initial_state_shifts_along_z_in_PBEsol_eV_per_nm": 0.14, "part of the line that is screening by the other layers, in the continuum model, eV": 0.01}, {"line": "O 1s", "layer": "amorphous Hf₀.₅Zr₀.₅O₂", "inner_atoms": 27, "of_which_a_hole_counts_in_the_mean": 3, "shift_eV": {"HSE06": -1.46, "r²SCAN": -1.52, "PBEsol": -1.44}, "O 1s binding energy from the valence edge of Si, eV": {"HSE06": 530.52, "r²SCAN": 530.77, "PBEsol": 531.01}, "standard_deviation_of_their_initial_state_shifts_in_PBEsol_eV": 0.22, "slope_of_the_layer's_initial_state_shifts_along_z_in_PBEsol_eV_per_nm": 0.14, "part of the line that is screening by the other layers, in the continuum model, eV": 0.01}, {"line": "Si 2p", "layer": "amorphous SiO₂ between interfaces 3 and 4", "inner_atoms": 8, "of_which_a_hole_counts_in_the_mean": 3, "shift_eV": {"HSE06": 3.92, "r²SCAN": 4.01, "PBEsol": 3.6}, "Si 2p binding energy from the valence edge of Si, eV": {"HSE06": 103.05, "r²SCAN": 103.29, "PBEsol": 103.19}, "standard_deviation_of_their_initial_state_shifts_in_PBEsol_eV": 0.53, "slope_of_the_layer's_initial_state_shifts_along_z_in_PBEsol_eV_per_nm": -0.11, "part of the line that is screening by the other layers, in the continuum model, eV": -0.56}, {"line": "O 1s", "layer": "amorphous SiO₂ between interfaces 3 and 4", "inner_atoms": 16, "of_which_a_hole_counts_in_the_mean": 3, "shift_eV": {"HSE06": 0.0, "r²SCAN": -0.01, "PBEsol": -0.03}, "O 1s binding energy from the valence edge of Si, eV": {"HSE06": 531.97, "r²SCAN": 532.28, "PBEsol": 532.43}, "standard_deviation_of_their_initial_state_shifts_in_PBEsol_eV": 0.32, "slope_of_the_layer's_initial_state_shifts_along_z_in_PBEsol_eV_per_nm": -0.11, "part of the line that is screening by the other layers, in the continuum model, eV": -0.56}], "the_same_atoms_in_the_clean_stack": [{"atom": "Si181", "place": "0.3 Å into the amorphous SiO₂ from interface 3", "bonds_angstrom": {"O235": 1.603, "O267": 1.628, "O159": 1.63, "O209": 1.63}, "iao_charge": 1.77, "Si 2p shift, eV": {"HSE06": 3.81, "r²SCAN": 3.87, "PBEsol": 3.47}, "parts_of_PBEsol's_shift_eV": {"initial_state": 1.61, "final_state": 1.86}}, {"atom": "Zr148", "place": "3.0 Å into the amorphous Hf₀.₅Zr₀.₅O₂ from interface 3", "bonds_angstrom": {"O188": 2.031, "O165": 2.05, "O172": 2.096, "O159": 2.168, "O279": 2.294, "O146": 2.321, "O137": 2.363}, "iao_charge": 1.63, "Zr 3d shift, eV": {"HSE06": 0.28, "r²SCAN": 0.27, "PBEsol": 0.25}, "parts_of_PBEsol's_shift_eV": {"initial_state": 0.32, "final_state": -0.07}}, {"atom": "O194", "place": "2.6 Å into the amorphous SiO₂ from interface 4", "bonds_angstrom": {"Si243": 1.639, "Si228": 1.645}, "bond_angles_degrees": [167], "iao_charge": -0.92, "O 1s shift, eV": {"HSE06": 0.18, "r²SCAN": 0.18, "PBEsol": 0.15}, "parts_of_PBEsol's_shift_eV": {"initial_state": 0.33, "final_state": -0.18}}, {"atom": "O146", "place": "2.8 Å into the amorphous Hf₀.₅Zr₀.₅O₂ from interface 3", "bonds_angstrom": {"Hf122": 2.109, "Zr250": 2.112, "Zr168": 2.262, "Zr148": 2.321}, "iao_charge": -0.8, "O 1s shift, eV": {"HSE06": -1.15, "r²SCAN": -1.25, "PBEsol": -1.16}, "parts_of_PBEsol's_shift_eV": {"initial_state": 0.22, "final_state": -1.38}}], "with_the_defect": [{"charge": "+2", "net_spin_moment_mu_B": 0, "Fermi levels at which our DFT code's HSE06 has it lowest of the charges that stayed at the defect, in eV over the valence edge of Si where that layer comes nearest, in a gap of 1.13 eV": [0.0, 0.5], "place": "0.9 Å into the amorphous Hf₀.₅Zr₀.₅O₂ from interface 3", "new_bonds_angstrom": {"O109–Si228": 1.73, "O121–Hf239": 2.54, "Si181–O194": 1.62}, "broken_bonds_angstrom": {"Zr174–O279": 3.17, "O194–Si228": 3.42, "Hf239–O273": 3.14}, "atoms_with_a_hole": [{"atom": "Si181", "which": "3.5 Å from the defect's centre", "place": "1.7 Å into the amorphous SiO₂ from interface 3", "bonds_angstrom": {"O235": 1.592, "O209": 1.609, "O267": 1.615, "O194": 1.616}, "iao_charge": 1.78, "Si 2p shift, eV": {"HSE06": 4.04, "r²SCAN": 4.1, "PBEsol": 3.68}, "parts_of_PBEsol's_shift_eV": {"initial_state": 1.69, "final_state": 1.99}, "change_eV": {"HSE06": 0.23, "r²SCAN": 0.23, "PBEsol": 0.21}, "parts_of_PBEsol's_change_eV": {"initial_state": 0.08, "final_state": 0.13}}, {"atom": "Zr148", "which": "2.4 Å from the defect's centre", "place": "3.2 Å into the amorphous Hf₀.₅Zr₀.₅O₂ from interface 3", "bonds_angstrom": {"O279": 1.98, "O188": 2.029, "O165": 2.093, "O172": 2.095, "O146": 2.245, "O137": 2.297}, "iao_charge": 1.62, "Zr 3d shift, eV": {"HSE06": 0.52, "r²SCAN": 0.48, "PBEsol": 0.46}, "parts_of_PBEsol's_shift_eV": {"initial_state": 0.53, "final_state": -0.07}, "change_eV": {"HSE06": 0.24, "r²SCAN": 0.22, "PBEsol": 0.21}, "parts_of_PBEsol's_change_eV": {"initial_state": 0.21, "final_state": 0.0}}, {"atom": "O194", "which": "5.0 Å from the defect's centre", "place": "2.5 Å into the amorphous SiO₂ from interface 3", "bonds_angstrom": {"Si243": 1.605, "Si181": 1.616}, "bond_angles_degrees": [131], "iao_charge": -0.94, "O 1s shift, eV": {"HSE06": 0.4, "r²SCAN": 0.36, "PBEsol": 0.29}, "parts_of_PBEsol's_shift_eV": {"initial_state": 0.33, "final_state": -0.04}, "change_eV": {"HSE06": 0.22, "r²SCAN": 0.17, "PBEsol": 0.14}, "parts_of_PBEsol's_change_eV": {"initial_state": 0.0, "final_state": 0.14}}, {"atom": "O146", "which": "2.3 Å from the defect's centre", "place": "2.7 Å into the amorphous Hf₀.₅Zr₀.₅O₂ from interface 3", "bonds_angstrom": {"Zr250": 2.021, "Hf122": 2.216, "Zr148": 2.245, "Zr168": 2.454}, "iao_charge": -0.81, "O 1s shift, eV": {"r²SCAN": -0.64, "PBEsol": -0.62}, "parts_of_PBEsol's_shift_eV": {"initial_state": 0.81, "final_state": -1.43}, "change_eV": {"r²SCAN": 0.6, "PBEsol": 0.55}, "parts_of_PBEsol's_change_eV": {"initial_state": 0.59, "final_state": -0.04}}], "near_atoms_angstrom": {"O210": [1.56, -0.89, 1.02], "Zr250": [2.1, 0.75, 0.11], "O188": [-1.84, -0.92, -0.93], "O146": [1.27, 0.74, -1.74], "Zr148": [-0.36, -0.69, -2.3], "O280": [1.06, 2.25, 0.92], "O235": [-2.39, 0.91, 1.21], "O165": [-0.99, 1.26, -2.73], "O267": [-2.08, -1.37, 2.35], "Si181": [-2.27, 0.21, 2.63], "O137": [-0.58, -2.94, -1.88], "Hf202": [-3.43, 0.39, -0.88], "Si211": [2.32, -2.24, 1.54], "O153": [3.46, -0.6, -1.05], "O172": [1.37, -1.43, -3.23], "Hf126": [-2.23, -3.0, -0.68], "O226": [-2.84, 2.46, -0.76], "O194": [-3.64, 0.32, 3.48]}, "PBEsol's initial-state changes of the near atoms' lines, with no hole, eV": {"O210 1s": 0.93, "Zr250 3d": 0.34, "O188 1s": 0.68, "O146 1s": 0.59, "Zr148 3d": 0.21, "O280 1s": 0.61, "O235 1s": 0.25, "O165 1s": 0.04, "O267 1s": 0.07, "Si181 2p": 0.08, "O137 1s": 0.44, "Hf202 4f": 0.62, "Si211 2p": 0.59, "O153 1s": 0.31, "O172 1s": 0.32, "Hf126 4f": 0.4, "O226 1s": 0.32}}, {"charge": "0", "net_spin_moment_mu_B": 0, "Fermi levels at which our DFT code's HSE06 has it lowest of the charges that stayed at the defect, in eV over the valence edge of Si where that layer comes nearest, in a gap of 1.13 eV": [0.5, 1.13], "place": "0.9 Å into the amorphous Hf₀.₅Zr₀.₅O₂ from interface 3", "atoms_with_a_hole": [{"atom": "Si181", "which": "1.4 Å from the defect's centre", "place": "0.2 Å into the amorphous SiO₂ from interface 3", "bonds_angstrom": {"O235": 1.656, "O267": 1.683, "O209": 1.686, "Zr250": 3.089}, "iao_charge": 1.07, "Si 2p shift, eV": {"HSE06": 2.28, "r²SCAN": 2.3, "PBEsol": 2.11}, "parts_of_PBEsol's_shift_eV": {"initial_state": 0.98, "final_state": 1.13}, "change_eV": {"HSE06": -1.53, "r²SCAN": -1.57, "PBEsol": -1.36}, "parts_of_PBEsol's_change_eV": {"initial_state": -0.63, "final_state": -0.73}, "size_check_eV": 0.0}, {"atom": "Zr148", "which": "2.2 Å from the defect's centre", "place": "3.1 Å into the amorphous Hf₀.₅Zr₀.₅O₂ from interface 3", "bonds_angstrom": {"O188": 2.008, "O165": 2.05, "O172": 2.095, "O146": 2.225, "O279": 2.228, "O137": 2.343}, "iao_charge": 1.54, "Zr 3d shift, eV": {"HSE06": -0.06, "r²SCAN": -0.08, "PBEsol": -0.07}, "parts_of_PBEsol's_shift_eV": {"initial_state": 0.29, "final_state": -0.36}, "change_eV": {"HSE06": -0.34, "r²SCAN": -0.35, "PBEsol": -0.32}, "parts_of_PBEsol's_change_eV": {"initial_state": -0.03, "final_state": -0.29}, "size_check_eV": 0.0}, {"atom": "O194", "which": "4.7 Å from the defect's centre", "place": "2.6 Å into the amorphous SiO₂ from interface 4", "bonds_angstrom": {"Si243": 1.632, "Si228": 1.645}, "bond_angles_degrees": [166], "iao_charge": -0.92, "O 1s shift, eV": {"HSE06": -0.03, "r²SCAN": -0.02, "PBEsol": -0.04}, "parts_of_PBEsol's_shift_eV": {"initial_state": 0.15, "final_state": -0.19}, "change_eV": {"HSE06": -0.21, "r²SCAN": -0.2, "PBEsol": -0.19}, "parts_of_PBEsol's_change_eV": {"initial_state": -0.17, "final_state": -0.02}, "size_check_eV": -0.02}, {"atom": "O146", "which": "2.4 Å from the defect's centre", "place": "2.7 Å into the amorphous Hf₀.₅Zr₀.₅O₂ from interface 3", "bonds_angstrom": {"Zr250": 2.07, "Hf122": 2.153, "Zr148": 2.225, "Zr168": 2.375}, "iao_charge": -0.79, "O 1s shift, eV": {"HSE06": -0.96, "r²SCAN": -1.06, "PBEsol": -1.0}, "parts_of_PBEsol's_shift_eV": {"initial_state": 0.45, "final_state": -1.45}, "change_eV": {"HSE06": 0.19, "r²SCAN": 0.18, "PBEsol": 0.17}, "parts_of_PBEsol's_change_eV": {"initial_state": 0.23, "final_state": -0.06}, "size_check_eV": 0.0}], "near_atoms_angstrom": {"Si181": [-0.82, 0.16, 1.13], "Zr250": [2.06, 0.76, 0.19], "Zr148": [-0.23, -0.63, -2.12], "O146": [1.39, 0.86, -1.76], "O210": [1.87, -0.84, 1.3], "O235": [-2.25, 0.91, 0.75], "O267": [-1.5, -1.32, 1.58], "O188": [-2.05, -0.98, -1.35], "O209": [-0.41, 0.88, 2.6], "O280": [1.24, 2.46, 0.84], "O165": [-0.93, 1.17, -2.79], "O137": [-0.41, -2.92, -1.63], "Hf202": [-3.45, 0.46, -1.04], "O153": [3.45, -0.63, -0.97], "O172": [1.46, -1.38, -3.12], "Si211": [2.55, -2.26, 1.66], "Hf126": [-2.19, -3.01, -0.72], "O194": [-2.35, 0.07, 4.09]}, "PBEsol's initial-state changes of the near atoms' lines, with no hole, eV": {"Si181 2p": -0.63, "Zr250 3d": -0.05, "Zr148 3d": -0.03, "O146 1s": 0.23, "O210 1s": 0.25, "O235 1s": -0.21, "O267 1s": -0.31, "O188 1s": 0.05, "O209 1s": -0.46, "O280 1s": 0.09, "O165 1s": 0.02, "O137 1s": 0.04, "Hf202 4f": -0.03, "O153 1s": -0.07, "O172 1s": 0.01, "Si211 2p": 0.04, "Hf126 4f": -0.02}}], "agreement_of_the_functionals_on_the_changes": {"margin": 0.1, "all methods": {"on_each_atom's_sign": {"agree": 8, "disagree": 0}, "on_each_pair's_order": {"agree": 22, "disagree": 0, "too_close_to_tell": 6}}, "PBEsol against r²SCAN": {"on_each_atom's_sign": {"agree": 8, "disagree": 0}, "on_each_pair's_order": {"agree": 22, "disagree": 0, "too_close_to_tell": 6}, "mean_difference": 0.0163, "mean_absolute_difference_as_percent_of_the_mean_size": 10.5, "mean_absolute_difference_in_changes_between_atoms_as_percent_of_their_mean_size": 11.4}, "HSE06 against r²SCAN": {"on_each_atom's_sign": {"agree": 7, "disagree": 0}, "on_each_pair's_order": {"agree": 15, "disagree": 0, "too_close_to_tell": 6}, "mean_difference": 0.0171, "mean_absolute_difference_as_percent_of_the_mean_size": 4.8, "mean_absolute_difference_in_changes_between_atoms_as_percent_of_their_mean_size": 3.9}}, "median minutes for one hole on 32 CPUs, with each functional starting from the last one's orbitals": {"PBEsol": 6.0, "r²SCAN": 8.0, "HSE06": 68.0}, "run_times": ["single points of the ground state in VASP, in PBEsol, then r²SCAN, then HSE06, 3 runs (288 to 289 atoms): 5,214 to 6,890 s each on 32 vCPUs (AMD EPYC, Intel Xeon).", "single points with a core hole in VASP, in PBEsol, then r²SCAN, then HSE06, 24 runs (288 to 289 atoms): 3,311 to 17,370 s each on 32 vCPUs (AMD EPYC, Intel Xeon).", "single points with a core hole and no empty bands in VASP, from PBEsol's ground state, in PBEsol, then r²SCAN, then HSE06, 7 runs (288 to 289 atoms): 13,271 to 26,585 s each on 32 vCPUs (AMD EPYC).", "single points with a core hole and no empty bands in VASP, from PBEsol's ground state, in PBEsol, then r²SCAN, 6 runs (288 to 289 atoms): 884 to 1,228 s each on 32 vCPUs (AMD EPYC, Intel Xeon)."]}